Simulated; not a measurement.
{"formula": "Co2Ir", "space_group": "Cm", "property": "surface energy and work function", "of": {"face": "(1 0 0)", "terminations": ["Co, with Ir at 1.09 Å beneath it as cut", "Ir, with Co at 1.01 Å beneath it as cut"]}, "method": {"name": "r²SCAN on a slab", "program": "dft", "known_error": "In our r²SCAN tests on four faces of Fe and Ni, work functions were 0.25 to 1.0 eV too low, and Fe's mean surface energy matched measurement; other magnets' are untested."}, "notes": ["The slab was started in the crystal's magnetic order, and no other was tried at the face.", "The surface stress is rough: in our test on one face of a metal, it went from 0.8 to 1.9 N/m with the mesh and the thickness.", "The moments are sizes, for each element's outermost atoms, however deep those lie. Each is within a sphere whose radius is about 0.4 of its atom's shortest bond, so a change in that bond at the face changes the value by that alone.", "The cut breaks 24.9 Co–Co (2.53 to 2.57 Å), 24.9 Co–Ir (2.52 to 2.59 Å) and 12.5 Ir–Ir (2.66 Å) bonds per nm², for the two new faces together.", "The slab's two sides differ, so its energy and stress are their means, and any pair of numbers is in the order of the terminations.", "The slab is bare and stoichiometric. A learned potential (PET-OMat) chose its cut and starting positions, from which r²SCAN relaxed it, with its middle held. A reconstruction may have been missed, and no other thickness was tried.", "The values leave out spin–orbit coupling.", "The remaining notes are on the crystal's structure and ground state.", "r²SCAN puts the magnetic metals Cr, Fe and Co too low in energy beside many of their compounds, so one that has been made can seem unstable, most of all where that element is among its competing phases.", "r²SCAN can give a metal moments that are too large, or that the real one lacks, and can choose the wrong order."], "structure": {"cell": {"a": 9.406, "b": 2.638, "c": 6.082, "beta": 104.44}, "sites": [["Co", "2a", 0, 0, 0], ["Co", "2a", 0.055, 0, 0.611], ["Co", "2a", 0.3373, 0, 0.6694], ["Co", "2a", 0.6662, 0, 0.348], ["Ir", "2a", 0.3894, 0, 0.2829], ["Ir", "2a", 0.7178, 0, 0.9383]], "relaxed_in": "r²SCAN", "starting_structure": "a calculated one from the Alexandria database", "slab": {"atoms": 18, "thickness_A": 13.7, "surface_cell": {"a": 2.64, "b": 6.08, "gamma": 90.0}}}, "values": {"mean_surface_energy_J_per_m2": 2.61, "work_function_eV": [4.72, 4.82], "mean_tensile_surface_stress_averaged_over_directions_N_per_m": 2.7, "outer_atoms_move_out_from_slab_middle_A": [{"Co": -0.33}, {"Ir": -0.06}], "moment_within_spheres_of_topmost_atoms_μB": [{"Co": 2.1, "Ir": 0.76}, {"Co": 2.17, "Ir": 0.72}], "their_moment_within_spheres_in_the_crystal_μB": [{"Co": 2.07, "Ir": 0.53}, {"Co": 2.05, "Ir": 0.53}]}, "ground_state": {"method": "r²SCAN", "program": "dft", "energy_above_hull_meV_per_atom": 22, "magnetic_order": "ferromagnetic"}, "notes_on_the_results": {"notes": ["Another cut of this face gives 2.57 J/m², as the mean of its two sides."]}, "run_times": {"this_property": ["The learned potential PET-OMat, first guess at the structure, which DFT may not use (6 atoms): 9 s on 4 vCPUs (AMD EPYC).", "The learned potential PET-OMat, screening and relaxations of candidate slabs, 3 runs (at most 96 atoms): from 31 s (1 face) to 2.3 min (14 faces) on 16 vCPUs, summing to 3.5 min.", "r²SCAN relaxation in a fixed cell, 5 runs (spin-polarised, cell with vacuum): from 62 s (12 atoms, 112 k-points, 5 steps) to 5.0 min (36 atoms, 42 k-points, 9 steps) on 16 vCPUs, summing to 9.8 min.", "r²SCAN single point, 9 runs (spin-polarised): from 63 s (18 atoms, 189 k-points, cell with vacuum) to 4.0 min (36 atoms, 105 k-points, cell with vacuum) on 16 vCPUs, summing to 18 min.", "Together these used 8.2 vCPU-hours.", "These runs were for 5 cuts of its faces together."]}}